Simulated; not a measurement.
{"formula": "RbKAu2F8", "space_group": "I-4", "property": "band gap", "method": {"name": "HSE06, without phonons or spin–orbit coupling, but for the values that name the coupling", "program": "dft", "known_error": "In our one test on a compound with trivalent Cu, Ag or Au, the mixed-valent AgO, HSE06's gap was a few tenths of an eV narrower than the measured one, though it often overstates other metals' gaps between d levels."}, "notes": ["If this gap lies between the filled and the empty d levels of Au, excitations within that shell can absorb light far below it.", "The change that spin–orbit coupling makes to the gap is from HSE06 made self-consistent with it.", "Coordinates of k are in the reciprocal axes of the conventional cell."], "values": {"band_gap_eV": 4.62, "gap_type": "indirect", "valence_top_at": "zone-boundary point k = (0.5, 0.5, 0.5)", "conduction_bottom_at": "Γ", "least_direct_gap_eV": 4.72, "least_direct_gap_at": "Γ", "band_gap_with_spin_orbit_eV": 4.41, "least_direct_gap_with_spin_orbit_eV": 4.48}, "structure": {"cell": {"a": 6.196, "c": 10.448}, "sites": [["Rb", "2a", 0, 0, 0], ["K", "2c", 0, 0.5, 0.25], ["Au", "2b", 0, 0, 0.5], ["Au", "2d", 0, 0.5, 0.75], ["F", "8g", 0.0773, 0.302, 0.4921], ["F", "8g", 0.1231, 0.2127, 0.756]], "relaxed_in": "r²SCAN", "starting_structure": "a calculated one from the Alexandria database"}, "ground_state": {"method": "r²SCAN", "program": "dft", "energy_above_hull_meV_per_atom": 27, "band_gap_eV": 2.98, "band_gap_with_spin_orbit_eV": 2.72, "magnetic_order": "none"}, "notes_on_the_results": {"notes": ["In hindsight, the test on AgO probably shows no error of HSE06's."]}, "run_times": {"this_property": ["HSE06 single point with band energies, 2 runs (12 atoms): 14 s (16 k-points, bands at 2 k-points) and 58 s (4×4×4 k-mesh, bands at 3 k-points) on 16 vCPUs (Intel Xeon).", "HSE06+SOC single point with band energies (12 atoms, 16 k-points, bands at 2 k-points): 1.7 min on 16 vCPUs (Intel Xeon).", "Together these used 47 vCPU-minutes."]}}